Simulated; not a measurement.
{"formula": "Hf5Al3", "space_group": "P6_3/mcm", "property": "orbital make-up of the electronic states", "method": {"name": "r²SCAN, with Löwdin's projections of the states", "program": "our DFT code", "known_error": "In our tests on 61 crystals, our DFT code and VASP agreed within 0.05 eV on a centre and 1 point on a share nine times in ten, but another choice of orbitals often changes a share by 10 to 60% of itself, and typically moves a centre by 0.1 eV, or by 0.3 for an early metal's d and 0.7 for a metal's p."}, "notes": ["Our DFT code projects the states on free atoms' orbitals, made orthogonal by Löwdin's method, and our own script averages over energy, so counts and shares are approximate.", "A shell's centre is the mean energy of the middle 80% of its filled states, over all its element's atoms, and its marks are the means around their 10% and 90% points. Its count includes its share of the bonds, so a formally empty shell has one too.", "Energies are from the Fermi level, and states are counted down to −17 eV. A shell may have gaps between its marks, so its centre is a mean and needn't be a level. Weight in a distant band can pull a mark far out, and the centre too.", "Densities of states are of both spins, and are converged to about 5%, except beside narrow peaks and in dips. Those at the Fermi level are averaged over about 0.1 eV, so beside a steep edge they take in its tail.", "The rest of the states lies in shells that aren't named, such as most elements' outer s, or in no orbital, as between the atoms. Most metals' empty p shells aren't projected on, so their neighbours' counts and shares take in part of that weight.", "These states are calculated without spin–orbit coupling, which would split Hf 5d."], "caution": "The crystal's structure or ground state is in some doubt; see the notes after the results.", "structure": {"cell": {"a": 8.088, "c": 5.683}, "sites": [["Hf", "4d", "1/3", "2/3", 0], ["Hf", "6g", 0.239, 0, 0.25], ["Al", "6g", 0.6037, 0, 0.25]], "relaxed_in": "r²SCAN", "starting_structure": "a calculated one from the Materials Project"}, "values": {"filled_shells": {"Hf 5d": {"electrons_per_atom": 3.0, "centre_eV": -1.49, "lower_mark_eV": -4.4, "upper_mark_eV": -0.2}, "Al 3p": {"electrons_per_atom": 2.5, "centre_eV": -2.02, "lower_mark_eV": -5.1, "upper_mark_eV": -0.5}}, "states_at_the_fermi_level_per_eV_per_atom": 0.8, "mean_states_per_eV_per_atom_in_ranges_from_the_fermi_level": {"−1.5 to 0 eV": 1.12, "−0.3 to 0 eV": 0.97, "0 to 0.3 eV": 0.56, "0 to 1.5 eV": 0.64}, "shares_at_the_fermi_level_percent": {"Hf 5d": 86, "Al 3p": 9, "the rest": 5}, "states_at_the_fermi_level_per_eV_per_atom_of_its_element": {"Hf 5d": 1.1, "Al 3p": 0.2}}, "ground_state": {"method": "r²SCAN", "program": "our DFT code", "energy_above_hull_meV_per_atom": 49, "magnetic_order": "ferromagnetic", "kind_of_order_is_decided_in_this_method": false}, "notes_on_the_results": {"notes": ["Within 1.5 eV of the Fermi level the density of states, per eV and atom and averaged over about 0.1 eV, is highest (1.70) at −1.00 eV. It stays above half of that from −1.28 to −0.03 eV. Within 1.5 eV of the Fermi level it is lowest (0.36) at +0.40 eV.", "The remaining notes are on the crystal's structure and ground state.", "Learned potentials relaxed some other structures of this formula and put them higher, and DFT didn't calculate them, so one may still be lower.", "The magnetic order is undecided, since the lowest states are too close to rank with confidence. DFT often gives a metal weak moments that the real one lacks, so this one's may not be real."]}, "run_times": {"this_property": ["Our DFT code, r²SCAN single point with density of states, 2 runs (16 atoms, 1,200-point k-mesh for the density of states, spin-polarised): 68 s (150 k-points) and 1.9 min (640 k-points) on 16 vCPUs (AMD EPYC)."]}}